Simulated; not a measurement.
{"formula": "ZnTi(SO4)3", "space_group": "R3c", "property": "surface energy and band edges", "of": {"face": "(1 0 -1 1)", "terminations": ["O (out of ZnO), with O at 1.14 Å, SO at 1.25 Å, O at 1.75 Å, Ti (out of TiO) at 2.02 Å, 2 O at 2.44 Å, SO at 2.75 Å, O at 3.17 Å, ZnO at 3.39 Å and O at 3.56 Å beneath it as cut", "O (out of TiO), with O at 1.11 Å, SO at 1.28 Å, O at 1.84 Å, Zn (out of ZnO) at 2.03 Å, O at 2.23 Å, SO at 2.64 Å, 2 O at 2.95 Å, TiO at 3.39 Å and O at 3.64 Å beneath it as cut"]}, "method": {"name": "r²SCAN on a slab", "program": "dft"}, "notes": ["The cut isn't flat, but goes round some atoms.", "The cut breaks 4.4 Ti–O (1.93 to 1.96 Å) and 4.4 Zn–O (2.06 to 2.07 Å) bonds per nm², for the two new faces together.", "The slab's two sides differ, so its energy and stress are their means, and any pair of numbers is in the order of the terminations.", "The slab is bare and stoichiometric. A learned potential (PET-OMat) chose its cut.", "The remaining notes are on the crystal's structure and ground state.", "The gap in r²SCAN is typically 20 to 30% too narrow, by our tests."], "caution": "Some of these results are doubtful; see the notes after them.", "values": {"mean_surface_energy_J_per_m2": null, "ionisation_energy_eV": null, "electron_affinity_eV": null}, "structure": {"cell": {"a": 8.233, "c": 23.544}, "sites": [["Zn", "6a", 0, 0, 0.0058], ["Ti", "6a", 0, 0, 0.2018], ["S", "18b", -0.0035, 0.2861, 0.1033], ["O", "18b", 0.0785, 0.2272, 0.0591], ["O", "18b", 0.0653, 0.2146, 0.7492], ["O", "18b", 0.1208, 0.4772, 0.1209], ["O", "18b", 0.1785, 0.4498, 0.8199]], "relaxed_in": "r²SCAN", "starting_structure": "a calculated one from the Materials Project", "slab": {"atoms": 102, "thickness_A": 20.5, "surface_cell": {"a": 8.23, "b": 9.18, "gamma": 116.7}}}, "ground_state": {"method": "r²SCAN", "program": "dft", "energy_above_hull_meV_per_atom": 0, "magnetic_order": "none"}, "notes_on_the_results": {"notes": ["As cut, the slab has an electric field inside, from a polar cut or from charge that passes between its sides, and it wasn't relaxed. Another termination of this face needn't have one. Such a field tilts a slab's levels, and makes its energy depend on its thickness. So its figures are unreliable, and none is given as a value.", "The remaining notes are on the crystal's structure and ground state.", "The crystal's relaxation moved far from the starting structure."], "on_the_method": {"known_error": "None applies, since it gives no value."}}, "run_times": {"this_property": ["The learned potential PET-OMat, first guess at the structure, which DFT may not use (34 atoms): 16 s on 4 vCPUs (Intel Xeon).", "The learned potential PET-OMat, screening and relaxations of candidate slabs, 6 runs: from 2.6 min (at most 128 atoms, 1 face) to 15 min (at most 200 atoms, 5 faces) on 16 vCPUs, summing to 50 min.", "r²SCAN relaxation in a fixed cell, 2 runs (4 k-points, cell with vacuum, 9 steps): 2.8 min (102 atoms) and 5.2 min (170 atoms) on 16 vCPUs (Intel Xeon).", "r²SCAN single point, 15 runs: from 11 s (102 atoms, 2 k-points, cell with vacuum) to 16 min (170 atoms, 28 k-points, cell with vacuum) on 16 vCPUs, summing to 55 min.", "r²SCAN single point, 5 runs (34 atoms): from 39 s (36 k-points) to 62 s (42 k-points) on 4 vCPUs (Intel Xeon), summing to 4.0 min.", "r²SCAN single point with band energies (170 atoms, 6 k-points, bands at 14 k-points, cell with vacuum): 2.1 min on 16 vCPUs (AMD EPYC).", "r²SCAN single point with band energies, 2 runs (34 atoms, bands at 1 k-point): 16 s (16 k-points) and 21 s (25 k-points) on 4 vCPUs (Intel Xeon).", "HSE06 single point with band energies (34 atoms, 25 k-points, bands at 3 k-points): 1.9 min on 16 vCPUs (Intel Xeon).", "HSE06 single point (102 atoms, 2 k-points, cell with vacuum): 55 s on 16 vCPUs (AMD EPYC).", "Together these used 32 vCPU-hours.", "These runs were for 5 cuts of its faces together."]}}